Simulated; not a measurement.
{"formula": "CrPuO6", "space_group": "C2", "property": "magnetic ground state among collinear orders", "method": {"name": "r²SCAN+rVV10", "program": "dft", "known_error": "On compounds of Ce, Yb and the actinides in our tests, it told rightly whether a magnet has a net moment or is an antiferromagnet in 29 of 41, and gave moments to 30 of 43 that have no magnetic order."}, "notes": ["The moments are spins alone, and a site's is that within a sphere whose radius is about 0.4 of its atom's shortest bond.", "A label such as O3 counts that element's sites, in the structure's order.", "The values with spin–orbit coupling rest on a further run, with no atom moved and the spins started along c. All the others leave it out. A small change in an actinide's spin doesn't show that the coupling matters little.", "A partly filled 5f shell has several states in r²SCAN, and a calculation can end in one that is up to 0.1 eV per atom above the lowest, with another gap and another ranking of the magnetic orders.", "The moments on plutonium are the spins alone, without the orbital moment, which opposes the spin and is usually as large or larger. The real moments on plutonium, and their order, may be quite different, or they may vanish.", "r²SCAN puts the filled 5f levels of plutonium too high and the empty ones too low, so the real gap may be much wider than r²SCAN's, as it was by 1.5 to 2 eV in our tests of three dioxides."], "caution": "Some of these results are doubtful; see the notes after them.", "structure": {"cell": {"a": 4.42, "b": 11.696, "c": 4.233, "beta": 95.34}, "sites": [["Cr", "2a", 0, 0, 0], ["Pu", "2a", 0, 0.7381, 0], ["O", "4c", 0.1981, 0.9094, 0.2296], ["O", "4c", 0.2265, 0.0805, 0.805], ["O", "4c", 0.2595, 0.7402, 0.714]], "relaxed_in": "r²SCAN+rVV10", "starting_structure": "a calculated one from the Alexandria database"}, "values": {"magnetic_order": "ferromagnetic", "kind_of_order_is_decided_in_this_method": false, "net_moment_μB_per_formula_unit": 2.0, "magnetisation_T": 0.21, "site_moments_μB": {"Pu": 1.63, "O3": -0.1}, "with_spin_orbit": {"sizes_of_spin_moments_μB": {"Pu": 1.52}, "net_spin_moment_μB_per_formula_unit": 1.89}, "without_it_on_the_same_k_points": {"sizes_of_spin_moments_μB": {"Pu": 1.63}, "net_spin_moment_μB_per_formula_unit": 2.0}, "list_of_orders": [{"order": "parallel spins", "energy_meV_per_magnetic_atom": 0}, {"order": "spins opposed in all of the Pu–Pu pairs at 4.23 Å, none at 4.42 Å and none at 6.25 Å", "energy_meV_per_magnetic_atom": 0.4}, {"order": "spins opposed in half of the Pu–Pu pairs at 4.23 Å, half at 4.42 Å and 1/4 at 6.25 Å", "energy_meV_per_magnetic_atom": 0.6}, {"order": "spins opposed in none of the Pu–Pu pairs at 4.23 Å, none at 4.42 Å and all at 6.25 Å", "energy_meV_per_magnetic_atom": 0.7}]}, "ground_state": {"method": "r²SCAN+rVV10", "program": "dft", "energy_above_hull_meV_per_atom": 42}, "notes_on_the_results": {"notes": ["By their coarse meshes of k-points, the list's energies can be several meV off.", "The lowest orders that were compared lie within 1 meV per magnetic atom of each other, so in this method the crystal would order only below about 10 K, if at all, unless other pairs of spins couple more strongly.", "The crystal lies 42 meV per atom above another structure of this formula, one from our own calculations in space group P-1.", "The magnetic order is undecided, since the lowest states are too close to rank with confidence. One of them has opposed spins and no net moment, and the values are for another.", "This is the lowest state found from 14 collinear starts. The list's distances and energies, per Pu, are from rougher runs with fewer k-points, on the structure relaxed from parallel spins. With the full k-points, and relaxed only where that promised a gain, the best other state lies 0.4 meV per Pu higher. In the rougher runs, an opposed order at +1.1 meV per Pu has a gap in r²SCAN+rVV10 that is 0.11 eV wider than parallel spins'. The list leaves out further states, from +0.8 up."]}}